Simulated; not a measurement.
{"case": "Br as an interstitial at the interface of GaP on Si(001)", "method": "The results below are calculated by density functional theory, and not measured. Each follows the name of its functional. The learned potential PET-MAD relaxed 148 starting structures. From its lowest, the roomiest holes, forms found in other regions and displacements of the best, r²SCAN in our DFT code (PAW, 500 eV, Gaussian smearing of 0.1 eV) relaxed 38 to 0.02 eV/Å on a shifted 3×3 k-mesh, and gave the listed sites' values on 7×7. The cell keeps the clean superlattice's size. HSE06, also in our DFT code, ran on the whole cell at r²SCAN's structures. Its value is its difference from r²SCAN on 3×3, added to r²SCAN's. Taking that on 2×2 instead moves the energies and shifts that are given by up to 0.01 eV. Band edges are the bulk crystal's in the same functional, placed in the cell by the potential at its atoms. For the lower density, only each region's lowest site, and any undistorted rival of a distorted one, were relaxed again by r²SCAN in a wider cell, with spin where they had it and values on 4×4. The meshes leave a change of under about 0.03 eV between the densities unresolved. A site has spin only where a moment is given. Nothing has spin–orbit coupling. In the wider cell, a site with new bonds between the crystal's own atoms was relaxed from more than one start, and the lowest on the relaxations' k-mesh counts. That cell wasn't tried with spin where the small one had none, and spin may lower a site whose form changed there.", "check_against_measurements": "Eight partition energies, of B, P and As between Si or Ge and SiGe and of Be and Zn at junctions on GaAs and InP, were compared with values worked out from measured concentrations, after scaling to the measured alloy where that differed. r²SCAN had the preferred side right in all eight and missed them by 0.05 eV (root mean square), and HSE06 by 0.07 eV, against 0.12 eV for guessing no preference. Arsenic was tested only against Ge, and the values on Si are means over two ordered alloys, of which that with 25% Ge gave P no preference. No measurement tested the segregation energies to the interface itself, the shifts, the offsets, any interstitial, any other dopant or host, or any other sort of junction.", "numerical_checks": "In 13 cases at such junctions, r²SCAN single points in VASP came within 0.02 eV of our DFT code's for one segregation energy each and any shift, and a finer k-mesh moved those by up to 0.02 eV. A longer search found no lower site for that energy. In eight more, with Li, Na, Cu, Br, Tl, Pb, Sc and Cd, r²SCAN in VASP came within 0.03 eV.", "limits": "This is one ordered interface at 0 K, with one dopant atom in each cell. It has no steps, dislocations, vacancies, clusters or second phases, which can dominate a real sample, and nothing tests whether so much of the dopant would dissolve.", "interface": "Calculated figures here are r²SCAN's, unless another method is named. The cell is a coherent (001) superlattice of 27 Å of Si and 27 Å of GaP, in the diamond and zinc-blende structures, at r²SCAN's lattice constant of Si (a = 5.444 Å). The GaP is compressed by 0.1% in the plane. Each interface has one plane of Si and Ga in a chequered pattern, between a plane of Si and one of P, which keeps it neutral. The atoms and the period were relaxed in r²SCAN from the ideal lattice's sites. No other arrangement was tried, and there are no dislocations.", "definitions": "The segregation energy is that of the cell with Br on the lowest site found at the interface, less that with it on the lowest found in one side's interior, both as an interstitial. It is negative where the dopant prefers the interface, which reaches from about 3.4 Å under the boundary to 3.4 Å over it. The boundary is the height at which Si, below, meets GaP. The energies in sites count from that lowest site at the interface. Every cell is neutral and has one dopant, so in an interior too the dopants form a sheet. Its carriers can pass to the other side, 1 to 2 nm away, so that reference isn't a bulk crystal's at a set Fermi level. The shift is the rise that the dopant gives to the bands of GaP against those of Si, from the electrostatic potential at each side's deep atoms, followed along its slope to the boundary. Only one of the cell's two interfaces is doped. An offset is the edge of GaP less that of Si. Br was also tried in place of Si, with DFT only where the potential put that near the lowest. Sites that replace different atoms are compared at the chemical potentials that the crystals Si and GaP set. It wasn't tried in place of Ga or P, where it may lie lower.", "warnings": ["Some of these results are doubtful; see the notes after them."], "dopant_density_in_1e14_per_cm2": 1.69, "segregation_energy_eV": {"from the interior of Si": {"r2SCAN": -0.28, "HSE06": -0.3}, "from the interior of GaP": {"r2SCAN": null, "HSE06": null}}, "band_offset_shift_eV": {"r2SCAN": null, "HSE06": null}, "lowest_site_at_the_interface": {"relaxed_in": "r2SCAN", "place": "the interface", "sort": "as an interstitial", "height_over_the_boundary_A": -1.1, "neighbours": "1 Si at 2.23 Å", "an_atom_beside_it_bonds_to_one_beside_its_copy_in_the_next_cell": true, "largest_move_of_another_atom_A": 1.6}, "partition_energy_eV": {"inside GaP less inside Si": {"r2SCAN": null, "HSE06": null}}, "band_offsets_eV": {"r2SCAN": {"clean": {"valence": -0.71, "conduction": 0.36}}, "HSE06": {"clean": {"valence": -0.76, "conduction": 0.32}}}, "at_a_lower_density_in_r2SCAN": {"dopant_density_in_1e14_per_cm2": 0.84, "segregation_energy_eV": {"from the interior of Si": -0.08, "from the interior of GaP": -0.71}, "band_offset_shift_eV": null, "neighbours_at_the_interface": "2 Si at 2.34 to 2.37 Å"}, "sites": [{"relaxed_in": "r2SCAN", "place": "the interior of Si", "sort": "as an interstitial", "height_over_the_boundary_A": -14.8, "neighbours": "1 Si at 2.25 Å", "an_atom_beside_it_bonds_to_one_beside_its_copy_in_the_next_cell": true, "largest_move_of_another_atom_A": 1.4, "counts_as_the_interface": false, "energy_eV": {"r2SCAN": 0.28, "HSE06": 0.3}}, {"relaxed_in": "r2SCAN", "place": "the interface", "sort": "as an interstitial", "height_over_the_boundary_A": -1.2, "neighbours": "1 Ga at 2.36 Å", "an_atom_beside_it_bonds_to_one_beside_its_copy_in_the_next_cell": true, "largest_move_of_another_atom_A": 1.2, "counts_as_the_interface": true, "energy_eV": {"r2SCAN": 0.06, "HSE06": 0.09}, "band_offset_shift_eV": {"r2SCAN": null, "HSE06": null}}, {"relaxed_in": "r2SCAN", "place": "the interface", "sort": "as an interstitial", "height_over_the_boundary_A": -1.1, "neighbours": "1 Si at 2.23 Å", "an_atom_beside_it_bonds_to_one_beside_its_copy_in_the_next_cell": true, "largest_move_of_another_atom_A": 1.6, "counts_as_the_interface": true, "energy_eV": {"r2SCAN": 0.0, "HSE06": 0.0}, "band_offset_shift_eV": {"r2SCAN": null, "HSE06": null}}, {"relaxed_in": "r2SCAN", "place": "the interface", "sort": "as an interstitial", "height_over_the_boundary_A": 1.2, "neighbours": "1 Si at 2.25 Å", "an_atom_beside_it_bonds_to_one_beside_its_copy_in_the_next_cell": true, "largest_move_of_another_atom_A": 1.0, "counts_as_the_interface": true, "energy_eV": {"r2SCAN": 0.26}, "band_offset_shift_eV": {"r2SCAN": null}}, {"relaxed_in": "r2SCAN", "place": "the interface", "sort": "as an interstitial", "height_over_the_boundary_A": 4.2, "neighbours": "1 Ga at 2.34 Å", "an_atom_beside_it_bonds_to_one_beside_its_copy_in_the_next_cell": true, "largest_move_of_another_atom_A": 1.1, "moment_muB": {"r2SCAN": 0.6}, "counts_as_the_interface": true, "energy_eV": {"r2SCAN": 0.19}, "band_offset_shift_eV": {"r2SCAN": null}}, {"relaxed_in": "r2SCAN", "place": "the interior of GaP", "sort": "as an interstitial", "height_over_the_boundary_A": 12.4, "neighbours": "1 Ga at 2.35 Å", "an_atom_beside_it_bonds_to_one_beside_its_copy_in_the_next_cell": true, "largest_move_of_another_atom_A": 1.1, "counts_as_the_interface": false, "energy_eV": {"r2SCAN": 0.4, "HSE06": 0.47}}], "change_in_an_electrons_potential_energy": {"about": "In r²SCAN, with the dopant on that lowest site: the median over the other atoms in slices of 4 Å, against the deep atoms of Si.", "height_over_the_boundary_A": [-25, -22, -18, -14, -10, -5, -2, 2, 5, 10, 14, 18, 22, 26], "eV": [-0.07, -0.04, -0.02, 0.0, 0.01, -0.05, -0.17, -0.32, -0.26, -0.22, -0.19, -0.16, -0.14, -0.1]}, "why_null": ["For r²SCAN's segregation energy from GaP, HSE06's segregation energy from GaP, r²SCAN's partition energy, HSE06's partition energy and a shift in sites: a site's form may exist only in a dense sheet, and no wider cell bore it out.", "For r²SCAN's shift, HSE06's shift and a shift in sites: Br is bonded differently in the wider cell.", "For the lower density's shift: the doped cell has a partly filled band or bent bands, so that the shift depends on where it's read."], "structures": {"about": "Cartesian positions in Å, both relaxed in r²SCAN. The doped one has the lowest site at the interface, and began from PET-MAD's relaxed structure. Atoms count from 1.", "cell": [[7.6995, 0.0, 0.0], [0.0, 7.6995, 0.0], [0.0, 0.0, 54.4692]], "boundary_z": 26.53, "clean": ["Si 1.954 0.000 0.697", "Si 5.804 3.850 0.697", "Si 5.744 0.000 0.697", "Si 1.895 3.850 0.697", "Si 1.924 1.925 2.053", "Si 5.774 5.775 2.053", "Si 1.924 5.775 2.053", "Si 5.774 1.925 2.053", "Si 3.849 1.946 3.414", "Si -0.001 5.796 3.414", "Si 3.849 5.754 3.414", "Si -0.001 1.904 3.415", "Si -0.001 0.000 4.793", "Si 3.849 3.850 4.792", "Si 3.849 0.000 4.757", "Si -0.001 3.850 4.757", "Si 1.932 0.000 6.136", "Si 5.782 3.850 6.136", "Si 5.766 0.000 6.136", "Si 1.917 3.850 6.136", "Si 1.924 1.925 7.497", "Si 5.774 5.775 7.497", "Si 1.924 5.775 7.497", "Si 5.774 1.925 7.497", "Si 3.849 1.928 8.858", "Si -0.001 5.778 8.858", "Si 3.849 5.772 8.858", "Si -0.001 1.922 8.857", "Si -0.001 0.000 10.221", "Si 3.849 3.850 10.221", "Si 3.849 0.000 10.216", "Si -0.001 3.850 10.216", "Si 1.925 0.000 11.580", "Si 5.775 3.850 11.580", "Si 5.773 0.000 11.580", "Si 1.923 3.850 11.580", "Si 1.924 1.925 12.941", "Si 5.774 5.775 12.941", "Si 1.924 5.775 12.941", "Si 5.774 1.925 12.941", "Si 3.849 1.924 14.302", "Si -0.001 5.774 14.302", "Si 3.849 5.775 14.302", "Si -0.001 1.926 14.302", "Si -0.001 0.000 15.661", "Si 3.849 3.850 15.661", "Si 3.848 0.000 15.665", "Si -0.001 3.850 15.665", "Si 1.921 0.000 17.024", "Si 5.771 3.850 17.024", "Si 5.776 0.000 17.024", "Si 1.927 3.850 17.024", "Si 1.924 1.925 18.385", "Si 5.774 5.775 18.385", "Si 1.924 5.775 18.385", "Si 5.773 1.925 18.385", "Si 3.849 1.917 19.746", "Si -0.001 5.767 19.746", "Si 3.849 5.783 19.746", "Si -0.001 1.933 19.746", "Si -0.001 0.000 21.089", "Si 3.849 3.850 21.089", "Si 3.849 0.000 21.125", "Si -0.001 3.850 21.125", "Si 1.903 0.000 22.467", "Si 5.753 3.850 22.467", "Si 5.795 0.000 22.467", "Si 1.945 3.850 22.467", "Si 1.924 1.925 23.829", "Si 5.774 5.774 23.829", "Si 1.924 5.775 23.829", "Si 5.774 1.925 23.829", "Si 3.849 1.894 25.184", "Si 0.000 5.745 25.184", "Si 3.849 5.803 25.184", "Si -0.001 1.954 25.185", "Ga -0.001 0.000 26.506", "Ga 3.849 3.849 26.506", "Si 3.849 -0.001 26.549", "Si 0.000 3.850 26.549", "P 1.971 0.000 27.891", "P 5.821 3.850 27.890", "P 5.727 0.000 27.891", "P 1.877 3.849 27.891", "Ga 1.924 1.924 29.258", "Ga 5.774 5.775 29.259", "Ga 1.925 5.774 29.259", "Ga 5.774 1.925 29.258", "P 3.849 1.945 30.623", "P 0.000 5.795 30.623", "P 3.850 5.754 30.623", "P -0.001 1.904 30.623", "Ga 0.000 0.000 32.006", "Ga 3.849 3.850 32.006", "Ga 3.849 0.000 31.971", "Ga 0.000 3.850 31.971", "P 1.932 0.000 33.353", "P 5.782 3.850 33.353", "P 5.767 0.000 33.353", "P 1.917 3.850 33.353", "Ga 1.925 1.925 34.718", "Ga 5.774 5.775 34.718", "Ga 1.925 5.775 34.718", "Ga 5.774 1.925 34.718", "P 3.850 1.927 36.082", "P 0.000 5.777 36.082", "P 3.849 5.773 36.082", "P 0.000 1.923 36.082", "Ga 0.000 0.000 37.448", "Ga 3.849 3.850 37.448", "Ga 3.850 0.000 37.445", "Ga 0.000 3.850 37.445", "P 1.925 0.000 38.811", "P 5.775 3.850 38.811", "P 5.774 0.000 38.811", "P 1.924 3.850 38.811", "Ga 1.924 1.925 40.176", "Ga 5.774 5.775 40.176", "Ga 1.924 5.775 40.176", "Ga 5.774 1.925 40.176", "P 3.849 1.925 41.540", "P 0.000 5.774 41.540", "P 3.849 5.775 41.540", "P 0.000 1.926 41.540", "Ga -0.001 0.000 42.903", "Ga 3.849 3.850 42.903", "Ga 3.849 0.000 42.906", "Ga 0.000 3.850 42.906", "P 1.922 0.000 44.269", "P 5.772 3.850 44.269", "P 5.776 0.000 44.269", "P 1.926 3.850 44.269", "Ga 1.924 1.925 45.634", "Ga 5.774 5.775 45.634", "Ga 1.924 5.775 45.634", "Ga 5.774 1.925 45.634", "P 3.849 1.918 46.998", "P -0.001 5.767 46.998", "P 3.849 5.783 46.998", "P -0.001 1.933 46.998", "Ga 0.000 0.000 48.345", "Ga 3.849 3.850 48.345", "Ga 3.849 0.000 48.380", "Ga -0.001 3.850 48.380", "P 1.904 0.000 49.728", "P 5.753 3.850 49.728", "P 5.794 0.000 49.728", "P 1.945 3.850 49.728", "Ga 1.924 1.925 51.093", "Ga 5.774 5.775 51.093", "Ga 1.924 5.775 51.093", "Ga 5.774 1.925 51.092", "P 3.849 1.878 52.460", "P -0.001 5.728 52.461", "P 3.849 5.822 52.461", "P -0.001 1.972 52.460", "Ga -0.001 0.001 53.845", "Ga 3.849 3.850 53.845", "Si 3.849 0.000 53.802", "Si -0.001 3.850 53.802"], "doped": ["Si 1.953 0.007 0.695", "Si 5.803 3.856 0.694", "Si 5.744 0.007 0.695", "Si 1.893 3.856 0.694", "Si 1.923 1.931 2.040", "Si 5.774 5.781 2.040", "Si 1.923 5.781 2.040", "Si 5.774 1.931 2.040", "Si 3.848 1.952 3.391", "Si -0.001 5.801 3.392", "Si 3.848 5.758 3.390", "Si -0.001 1.909 3.393", "Si -0.001 0.004 4.760", "Si 3.848 3.855 4.759", "Si 3.848 0.004 4.720", "Si -0.001 3.855 4.725", "Si 1.934 0.003 6.091", "Si 5.780 3.853 6.093", "Si 5.763 0.003 6.091", "Si 1.916 3.853 6.093", "Si 1.925 1.926 7.442", "Si 5.771 5.779 7.443", "Si 1.925 5.779 7.443", "Si 5.771 1.926 7.442", "Si 3.848 1.928 8.797", "Si -0.002 5.782 8.791", "Si 3.848 5.774 8.799", "Si -0.002 1.921 8.788", "Si -0.002 0.003 10.146", "Si 3.848 3.850 10.151", "Si 3.848 0.002 10.150", "Si -0.002 3.850 10.130", "Si 1.920 0.002 11.500", "Si 5.782 3.849 11.490", "Si 5.776 0.002 11.500", "Si 1.914 3.849 11.490", "Si 1.915 1.931 12.849", "Si 5.783 5.770 12.843", "Si 1.913 5.769 12.843", "Si 5.781 1.931 12.849", "Si 3.848 1.938 14.184", "Si -0.002 5.771 14.212", "Si 3.848 5.763 14.171", "Si -0.002 1.927 14.218", "Si -0.002 -0.003 15.568", "Si 3.848 3.857 15.545", "Si 3.848 -0.006 15.496", "Si -0.002 3.851 15.579", "Si 1.962 -0.005 16.877", "Si 5.756 3.856 16.918", "Si 5.734 -0.004 16.877", "Si 1.940 3.856 16.918", "Si 1.975 1.905 18.236", "Si 5.737 5.797 18.259", "Si 1.959 5.797 18.259", "Si 5.721 1.905 18.236", "Si 3.848 1.941 19.685", "Si -0.002 5.845 19.541", "Si 3.848 5.795 19.681", "Si -0.001 1.860 19.470", "Si -0.002 0.046 20.952", "Si 3.848 3.896 21.088", "Si 3.848 0.008 21.059", "Si -0.001 3.819 20.680", "Si 1.871 0.021 22.369", "Si 5.969 3.811 22.180", "Si 5.825 0.021 22.369", "Si 1.727 3.810 22.181", "Si 1.824 1.997 23.679", "Si 5.988 5.707 23.585", "Si 1.708 5.707 23.585", "Si 5.872 1.997 23.678", "Si 3.848 2.778 24.596", "Si -0.002 5.738 25.237", "Si 3.848 4.905 23.749", "Si -0.002 1.965 25.189", "Ga -0.002 0.028 26.580", "Ga 3.848 3.060 26.940", "Si 3.848 0.677 27.427", "Si -0.002 3.833 26.610", "P 1.829 0.051 28.238", "P 5.850 3.835 28.021", "P 5.866 0.051 28.238", "P 1.846 3.835 28.021", "Ga 1.815 2.002 29.549", "Ga 5.785 5.745 29.449", "Ga 1.910 5.745 29.449", "Ga 5.881 2.002 29.549", "P 3.848 1.985 30.792", "P -0.002 5.760 30.833", "P 3.848 5.756 30.791", "P -0.002 1.975 30.983", "Ga -0.002 -0.020 32.212", "Ga 3.848 3.869 32.198", "Ga 3.847 0.023 32.126", "Ga -0.002 3.908 32.274", "P 1.944 0.007 33.528", "P 5.753 3.881 33.576", "P 5.751 0.007 33.528", "P 1.942 3.881 33.576", "Ga 1.929 1.932 34.894", "Ga 5.754 5.805 34.917", "Ga 1.941 5.805 34.917", "Ga 5.766 1.932 34.894", "P 3.847 1.935 36.255", "P -0.002 5.800 36.246", "P 3.847 5.800 36.280", "P -0.002 1.935 36.240", "Ga -0.002 0.019 37.607", "Ga 3.847 3.861 37.610", "Ga 3.847 0.024 37.625", "Ga -0.002 3.866 37.593", "P 1.918 0.019 38.964", "P 5.776 3.863 38.954", "P 5.777 0.019 38.964", "P 1.918 3.863 38.954", "Ga 1.919 1.943 40.315", "Ga 5.774 5.788 40.310", "Ga 1.921 5.788 40.310", "Ga 5.776 1.943 40.315", "P 3.847 1.940 41.661", "P -0.002 5.787 41.662", "P 3.847 5.788 41.658", "P -0.002 1.942 41.667", "Ga -0.002 0.013 43.014", "Ga 3.847 3.865 43.013", "Ga 3.847 0.014 43.014", "Ga -0.002 3.865 43.021", "P 1.921 0.012 44.365", "P 5.769 3.863 44.367", "P 5.774 0.012 44.365", "P 1.926 3.863 44.367", "Ga 1.923 1.937 45.719", "Ga 5.772 5.788 45.720", "Ga 1.923 5.788 45.720", "Ga 5.772 1.937 45.719", "P 3.848 1.928 47.069", "P -0.002 5.778 47.069", "P 3.848 5.794 47.070", "P -0.002 1.944 47.068", "Ga -0.002 0.011 48.404", "Ga 3.848 3.861 48.404", "Ga 3.848 0.011 48.442", "Ga -0.002 3.861 48.441", "P 1.902 0.010 49.774", "P 5.752 3.859 49.774", "P 5.794 0.010 49.774", "P 1.944 3.859 49.774", "Ga 1.923 1.934 51.127", "Ga 5.773 5.784 51.127", "Ga 1.923 5.784 51.127", "Ga 5.773 1.934 51.127", "P 3.848 1.886 52.480", "P -0.002 5.736 52.480", "P 3.848 5.830 52.480", "P -0.002 1.980 52.480", "Ga -0.002 0.008 53.854", "Ga 3.848 3.858 53.854", "Si 3.848 0.008 53.811", "Si -0.002 3.857 53.811", "Br 3.848 -0.435 25.490"]}, "notes_on_the_results": {"warnings": ["A main site's form didn't survive in the wider cell, where the sites weren't searched again. So the lower density's values may not be those of the lowest sites either, and even their signs are unsure.", "On one or more of the main sites, an atom beside Br bonds to one beside its copy in the next cell. A lone dopant may not be able to take that form, so any values at the lower density are the better guide.", "In r²SCAN the segregation energy from Si changes by +0.20 eV at the lower density, so the main value isn't a lone dopant's.", "At the interface, a form with Br in place of Si was set aside, in which an atom beside Br bonds to one beside its copy in the next cell, as only a dense sheet allows. In this cell r²SCAN puts it 0.86 eV under the lowest site that is listed there, on the relaxations' k-mesh.", "Inside Si, a form with Br in place of Si was set aside, in which an atom beside Br bonds to one beside its copy in the next cell, as only a dense sheet allows. In this cell r²SCAN puts it 0.91 eV under the lowest site that is listed there, on the relaxations' k-mesh."]}, "run_times": ["r²SCAN relaxation in our DFT code, 55 runs (160 to 321 atoms): 74 to 1,997 s each on 16 vCPUs (AMD EPYC, Intel Xeon).", "search of the dopant's sites with the learned potential PET-MAD (160 atoms): 424 s on 16 vCPUs (AMD EPYC).", "r²SCAN single point in our DFT code, 22 runs (2 to 161 atoms): 4 to 427 s each on 16 vCPUs (AMD EPYC, Intel Xeon).", "run in our DFT code that needed a larger machine, 2 runs (161 atoms): 318 to 851 s each on 60 vCPUs (Intel Xeon).", "r²SCAN single point in our DFT code, 5 runs (161 to 321 atoms): 264 to 887 s each on 60 vCPUs (Intel Xeon).", "run in our DFT code that needed a larger machine (160 atoms): 222 s on 16 vCPUs (AMD EPYC).", "HSE06 single point in our DFT code (160 atoms): 172 s on 60 vCPUs (Intel Xeon).", "HSE06 single point in our DFT code, 4 runs (161 atoms): 182 to 217 s each on 32 vCPUs (AMD EPYC).", "HSE06 single point in our DFT code, 5 runs (160 to 161 atoms): 110 to 173 s each on 16 vCPUs (AMD EPYC, Intel Xeon).", "r²SCAN single point in our DFT code (321 atoms): 320 s on 32 vCPUs (AMD EPYC).", "r²SCAN band edges of a bulk crystal in our DFT code, 4 runs (2 atoms): 4 to 9 s each on 16 vCPUs (AMD EPYC).", "HSE06 band edges of a bulk crystal in our DFT code, 2 runs (2 atoms): 6 to 13 s each on 16 vCPUs (AMD EPYC)."]}